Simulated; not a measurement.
{"formula": "Sr2Pd3Bi4", "space_group": "Fmmm", "property": "electric field gradients and quadrupole couplings", "method": {"name": "r²SCAN+rVV10", "program": "our DFT code", "known_error": "In our tests on 74 crystals, 83 quadrupole couplings of various elements lay typically 10% from the measured ones, and within 25% four times in five, though small ones can be far off."}, "notes": ["The gradients are for atoms at rest. Vzz is the tensor's principal value of largest size. A coupling is the size of eQVzz/h, for the isotope's tabulated quadrupole moment Q (Stone, IAEA, INDC(NDS)-0833, 2021, and for Bi arXiv:2503.19488). A site's number counts its element's sites in the structure's order. The gradients are calculated with harder PAW data than usual, which can change the gradients at elements other than Bi by about a tenth.", "Spin–orbit coupling is left out, which can move the gradients at and beside Bi. In our tests it moved some heavy elements' by next to nothing, and Bi's in Bi₂Se₃ by over half."], "caution": "Some of these results are doubtful; see the notes after them.", "values": {"sites": {"Sr": {"Vzz_1e21_V_per_m2": 5.76, "asymmetry": 0.41, "isotope": "87Sr", "quadrupole_coupling_size_MHz": 42.5, "highest_NQR_line_MHz": 6.99}, "Pd1": {"Vzz_1e21_V_per_m2": 3.84, "asymmetry": 0.09, "isotope": "105Pd", "quadrupole_coupling_size_MHz": 61.3, "highest_NQR_line_MHz": 18.4}, "Pd2": {"Vzz_1e21_V_per_m2": -1.72, "asymmetry": 0.54, "isotope": "105Pd", "quadrupole_coupling_size_MHz": 27.5, "highest_NQR_line_MHz": 7.84}, "Bi": {"Vzz_1e21_V_per_m2": -24.6, "asymmetry": 0.68, "Vzz_axis": "at 46° to its shortest bond (to Pd)", "isotope": "209Bi", "quadrupole_coupling_size_MHz": 251, "highest_NQR_line_MHz": 40.2}}}, "structure": {"cell": {"a": 6.086, "b": 10.911, "c": 14.417}, "sites": [["Sr", "8i", 0, 0, 0.3685], ["Pd", "4a", 0, 0, 0], ["Pd", "8e", 0.25, 0.25, 0], ["Bi", "16m", 0, 0.161, 0.1463]], "relaxed_in": "r²SCAN+rVV10", "starting_structure": "a calculated one from the Alexandria database"}, "ground_state": {"method": "r²SCAN+rVV10", "program": "our DFT code", "energy_above_hull_meV_per_atom": 82, "magnetic_order": "none"}, "notes_on_the_results": {"notes": ["By Löwdin's projections, Bi's p orbital along the axis of Vzz holds 1.19 electrons, and the two across it 1.10 each on average. These counts move charge from anions to cations, so they compare only between sites with like neighbours, and to about 0.03 electron. In our tests an imbalance of under 0.2 electron followed the gradient poorly.", "The gradient at Pd1 and Pd2 is what is left of large parts that cancel. In our repeats of gradients over 0.3 × 10²¹ V/m² that passed our other checks, our DFT code's and VASP's sizes differed by over a quarter at 3 of 36 sites of Pd and 12 of 55 of Pt.", "At Sr, Pd1 and Pd2, a coarser mesh of k-points may change the gradient by up to a quarter, or by 0.04 × 10²¹ V/m² where it is small.", "The remaining notes are on the crystal's structure and ground state.", "The crystal lies 82 meV per atom above another structure of this formula, one built by analogy with a form of Ca₂Pd₃Sb₄, in space group I4/mmm."]}, "run_times": {"this_property": ["Our DFT code, r²SCAN+rVV10 single point with electric field gradients, 2 runs (9 atoms, 800 eV cutoff): 85 s (864 k-points) and 2.2 min (1,920 k-points) on 16 vCPUs (Intel Xeon).", "Our DFT code, r²SCAN+rVV10 single point (9 atoms, 8×8×8 k-mesh): 26 s on 16 vCPUs (Intel Xeon).", "Together these used 65 vCPU-minutes."]}}